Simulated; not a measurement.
{"formula": "KCa3RhO6", "space_group": "R-3c", "property": "relaxed structure and formation energy", "method": {"name": "r²SCAN", "program": "dft", "known_error": "On oxides and halides in our tests, it missed measured formation enthalpies by 0.07 eV per atom and volumes by 1% on average. Its competing phases and elements may have used any of our builds. Put on one zero, their energies agreed within 0.13 meV per atom in nine of ten, but about one magnetic run in fifty ended in another state."}, "notes": ["The hull is built from a list of measured and predicted phases of these elements, in the same method. Most of those were relaxed by a learned potential and then loosely by DFT, which in a few left the potential's cell as it was.", "In our tests the cohesive energies of 22 transition metals missed by 0.4 eV per atom on average, and a compound carries its elements' errors in proportion.", "The formation energy is relative to bcc K, fcc Ca, fcc Rh and O₂ molecules.", "Our list of phases has no other structure of this formula, so none was compared.", "The calculation leaves out spin–orbit coupling, which is strong on Rh, and can change or remove the moments, and with them the order and any gap.", "r²SCAN can choose the wrong magnetic order, or give one to a crystal that really has none."], "caution": "Some of these results are doubtful; see the notes after them.", "structure": {"cell": {"a": 9.143, "c": 11.927}, "sites": [["K", "6a", 0, 0, 0.25], ["Ca", "18e", 0.3648, 0, 0.25], ["Rh", "6b", 0, 0, 0], ["O", "36f", 0.0379, 0.1986, 0.4102]], "relaxed_in": "r²SCAN", "before_relaxation": {"source": "a guess, made by putting other elements into a known structure and scaling its cell", "space_group": "R-3c", "cell": {"a": 9.34, "c": 11.288}, "sites": [["K", "6a", 0, 0, 0.25], ["Ca", "18e", 0.3545, 0, 0.25], ["Rh", "6b", 0, 0, 0], ["O", "36f", 0.0325, 0.1911, 0.3996]]}}, "values": {"formation_energy_eV_per_atom": -2.212, "energy_above_hull_meV_per_atom": 72, "cohesive_energy_eV_per_atom": 4.9, "band_gap_eV": 0.15, "gap_is_direct": true, "least_direct_gap_eV": 0.15, "density_g_per_cm3": 4.13, "volume_Å3_per_atom": 13.08, "magnetic_order": "antiferromagnetic", "kind_of_order_is_decided_in_this_method": true, "net_moment_μB_per_formula_unit": 0.0, "dimensions_of_bonding": 3, "is_polar": false, "nearest_neighbours_Å": {"Rh–O": 1.98, "Ca–O": 2.38, "K–O": 2.54}, "neighbours": {"K": "6 O at 2.54 Å", "Ca": "8 O at 2.38 to 2.69 Å", "Rh": "6 O at 1.98 Å [RhO₆ octahedron, angles 86 to 94°]", "O": "1 Rh at 1.98 Å, 4 Ca at 2.38 to 2.69 Å and 1 K at 2.54 Å"}, "shortest_distances_of_other_pairs_Å": {"K–Rh": 2.98, "Ca–Rh": 3.08, "K–Ca": 3.34, "Ca–Ca": 3.53}, "lowest_mixture_of_other_formulas": [{"formula": "CaO", "space_group": "Fm-3m", "share_of_atoms": 0.416, "formation_energy_eV_per_atom": -3.219, "structure_is_from": "the Materials Project"}, {"formula": "K3Rh2O6", "space_group": "R-3", "share_of_atoms": 0.286, "formation_energy_eV_per_atom": -1.263, "structure_is_by_analogy": true}, {"formula": "Ca5Rh3O12", "space_group": "P-62m", "share_of_atoms": 0.26, "formation_energy_eV_per_atom": -2.113, "structure_is_from": "our own calculations"}, {"formula": "KO2", "space_group": "P2_1/c", "share_of_atoms": 0.039, "formation_energy_eV_per_atom": -0.941, "structure_is_from": "the Materials Project"}], "energy_above_that_mixture_meV_per_atom": 72}, "notes_on_the_results": {"notes": ["DFT reaches this structure both by itself and after a learned potential has taken the relaxation's first steps. No distortion of lower symmetry was looked for, except any that an order of spins or orbitals brings, so the crystal may be unstable against one.", "Through its 8 O, Ca shares faces with 4 Ca and 2 Rh, edges with 4 Ca, and corners with 4 Ca and 2 Rh. Through its 6 O, Rh shares faces with 6 Ca, and corners with 6 Ca. That count leaves out K.", "The band gap is direct, at Γ.", "Without a U, the gap in r²SCAN of a compound with moments on an open d shell can be several times too narrow."]}, "run_times": {"relaxation_and_ground_state": ["The learned potential PET-MAD, first guess at the structure, which DFT may not use (22 atoms): 14 s on 4 vCPUs (AMD EPYC).", "r²SCAN single point, 4 runs (22 atoms): from 17 s (108 k-points, light settings) to 26 s (80 k-points, spin-polarised, light settings) on 4 vCPUs (Intel Xeon), summing to 86 s.", "r²SCAN single point, 11 runs (spin-polarised): from 10 s (22 atoms, 128 k-points, light settings) to 56 s (44 atoms, 64 k-points, light settings) on 16 vCPUs (Intel Xeon), summing to 4.3 min.", "r²SCAN relaxation, 3 runs (22 atoms, spin-polarised): from 19 s (54 k-points, 6 steps) to 40 s (128 k-points, 5 steps) on 16 vCPUs (Intel Xeon), summing to 85 s.", "r²SCAN single point with band energies, 2 runs (22 atoms, 128 k-points, spin-polarised): 26 s (bands at 32 k-points) and 46 s (bands at 100 k-points) on 16 vCPUs (Intel Xeon).", "Together these used 1.9 vCPU-hours."]}}